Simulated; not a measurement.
{"formula": "ZrGeTe3Se", "space_group": "Cmc2_1", "property": "Seebeck coefficient against doping and temperature", "of": {"carriers": "electrons"}, "method": {"name": "Boltzmann equation at a constant relaxation time, on r²SCAN's bands with spin–orbit coupling and without rVV10", "program": "The DFT code and BoltzTraP2 26.3.1", "known_error": "In our tests on 18 doped crystals with gaps under 1 eV in r²SCAN, it missed 76 measured coefficients by 24 μV/K in the median, and nine in ten by under 100. Our checks add no k-points between the lines that a note describes, so a value can occasionally be off by several times what they show, above all where many bands cross near an edge, as in a supercell."}, "notes": ["Each mass is that of one parabolic band with as many electrons and the same conductivity or Seebeck coefficient. Those are of the electrons alone, and count the undoped crystal's own among them.", "The values without an axis are for grains of all orientations side by side.", "While one sign of carrier conducts, the coefficient depends on how the relaxation time changes with energy, and not on its length. The second set of values has scattering in proportion to the density of states, which in doped crystals missed measurements by more, nearly always falling short, and sometimes had the wrong sign.", "The highest power factor is sought among the dopings of 10¹⁷ to 10²¹ per cm³ that give the coefficient the carriers' own sign, and leave the Fermi level within 0.5 eV of the gap.", "Doping only moves the Fermi level in the static crystal's bands, which is crude at 10²¹ per cm³. Phonon drag and polarons are left out, and whether the crystal can be so doped or so heated isn't calculated.", "The remaining notes are on the crystal's structure and ground state.", "Without spin–orbit coupling, a narrow gap in r²SCAN+rVV10 of a compound of Sb, Te, Hg or Tl can be too wide as well as too narrow."], "caution": "Some of these results are doubtful; see the notes after them.", "values": {"net_doping_per_cm3": [1e+18, 1e+19, 1e+20, 1e+21], "seebeck_coefficient_microvolt_per_K": {"300 K": [-503, -308, -138, -32], "600 K": [-516, -406, -218, -65], "900 K": [-64, -342, -266, -96]}, "seebeck_coefficient_with_scattering_by_density_of_states_microvolt_per_K": {"300 K": [-441, -246, -75, -7], "600 K": [-352, -334, -150, -20], "900 K": [117, -188, -198, -40]}, "seebeck_coefficient_by_axis_microvolt_per_K": {"a": {"300 K": [-511, -316, -149, -42], "600 K": [-558, -423, -235, -76], "900 K": [-129, -378, -282, -104]}, "b": {"300 K": [-500, -305, -131, -8], "600 K": [-467, -389, -198, -35], "900 K": [23, -286, -242, -75]}, "c": {"300 K": [-494, -298, -125, -19], "600 K": [-478, -387, -199, -50], "900 K": [-16, -308, -248, -88]}}, "conductivity_over_relaxation_time_1e18_per_ohm_m_s": {"300 K": [0.045, 0.45, 4.1, 23], "600 K": [0.04, 0.35, 3.3, 21], "900 K": [0.21, 0.34, 2.6, 18]}, "conductivity_over_relaxation_time_by_axis_1e18_per_ohm_m_s": {"a": {"300 K": [0.063, 0.63, 5.9, 45], "600 K": [0.061, 0.54, 5.2, 40], "900 K": [0.31, 0.56, 4.4, 34]}, "b": {"300 K": [0.027, 0.27, 2.4, 9.6], "600 K": [0.023, 0.2, 1.8, 8.4], "900 K": [0.13, 0.18, 1.3, 7.2]}, "c": {"300 K": [0.046, 0.45, 3.9, 16], "600 K": [0.037, 0.31, 2.8, 14], "900 K": [0.19, 0.29, 2.1, 13]}}, "undoped_seebeck_coefficient_microvolt_per_K": {"300 K": -46, "600 K": -29, "900 K": -5}, "undoped_seebeck_coefficient_with_scattering_by_density_of_states_microvolt_per_K": {"300 K": 454, "600 K": 236, "900 K": 156}, "undoped_seebeck_coefficient_by_axis_microvolt_per_K": {"a": {"300 K": -308, "600 K": -166, "900 K": -68}, "b": {"300 K": 162, "600 K": 98, "900 K": 76}, "c": {"300 K": 83, "600 K": 56, "900 K": 38}}, "undoped_conductivity_over_relaxation_time_1e18_per_ohm_m_s": {"300 K": 3e-05, "600 K": 0.019, "900 K": 0.21}, "undoped_conductivity_over_relaxation_time_by_axis_1e18_per_ohm_m_s": {"a": {"300 K": 3.4e-05, "600 K": 0.024, "900 K": 0.3}, "b": {"300 K": 2.2e-05, "600 K": 0.013, "900 K": 0.13}, "c": {"300 K": 3.4e-05, "600 K": 0.02, "900 K": 0.19}}, "undoped_carriers_of_each_sign_per_cm3": {"300 K": 330000000000000.0, "600 K": 2.7e+17, "900 K": 3.7e+18}, "fermi_level_above_the_conduction_band_bottom_eV": {"300 K": [-0.09, -0.03, 0.06, 0.23], "600 K": [-0.24, -0.12, 0.01, 0.21], "900 K": [-0.31, -0.23, -0.05, 0.19]}, "conductivity_mass_in_electron_masses": {"300 K": [0.62, 0.63, 0.69, 1.2], "600 K": [0.8, 0.8, 0.86, 1.3], "900 K": [1.0, 1.0, 1.1, 1.6]}, "seebeck_mass_in_electron_masses": {"300 K": [1.1, 1.1, 1.2, 1.1], "600 K": [1.2, 1.2, 1.2, 1.1], "900 K": [1.2, 1.2, 1.2, 1.1]}, "highest_power_factor_over_relaxation_time_1e10_W_per_m_K2_s": {"300 K": 7.7, "600 K": 17, "900 K": 23}, "doping_at_that_power_factor_per_cm3": {"300 K": 1e+20, "600 K": 2e+20, "900 K": 3e+20}, "seebeck_coefficient_at_that_power_factor_microvolt_per_K": {"300 K": -131, "600 K": -162, "900 K": -174}, "gap_of_these_bands_eV": 0.56}, "structure": {"cell": {"a": 3.949, "b": 16.82, "c": 10.538}, "sites": [["Zr", "4a", 0, 0.1559, 0], ["Ge", "4a", 0, 0.275, 0.1925], ["Te", "4a", 0, 0.1196, 0.7156], ["Te", "4a", 0, 0.3918, 0.7002], ["Te", "4a", 0, 0.4756, 0.4779], ["Se", "4a", 0, 0.2392, 0.4211]], "relaxed_in": "r²SCAN+rVV10", "starting_structure": "a calculated one from the Open Quantum Materials Database"}, "ground_state": {"method": "r²SCAN+rVV10", "program": "dft", "energy_above_hull_meV_per_atom": 6, "magnetic_order": "none"}, "notes_on_the_results": {"notes": ["The undoped crystal's own electrons and holes change the coefficient by 10 μV/K or more up to 10¹⁸ per cm³ at 600 K and up to 10¹⁹ at 900 K, and the second set's often at heavier doping and lower temperature too. Those values hang on the gap, and on giving electrons and holes the same relaxation time. r²SCAN usually makes a gap too narrow. HSE06 gives these bands a gap of 0.84 eV.", "The bands have a gap of 0.56 eV, against a gap of 0.63 eV without spin–orbit coupling.", "Within 0.3 eV of their bottom, the conduction bands have minima at the zone-boundary point k = (0, 0, 0.5) (one valley, shared by 2 bands), at the zone-boundary point k = (0, 1, 0) (one valley, in one spin–orbit branch, 0.12 eV higher) and at the zone-boundary point k = (0, 1, 0) (one valley, 0.23 eV higher). Here k is in the reciprocal axes of the conventional cell. Valleys with a barrier of under 15 meV between them count as one. Where the coupling parts the spins, a valley that is named for a point may lie beside it. Where two bands cross, the interpolation can make the crossing look like a valley.", "The sums count the calculated bands' states within 1.2 eV of the band edges, with BoltzTraP2's limit on the Fermi function's argument (fd._FD_XMAX) set to 60. For the second set, our script finds the mean squared velocity at each energy in bins of 0.005 meV, on up to eight randomly shifted k-meshes.", "BoltzTraP2 interpolated the bands from 317 k-points that symmetry leaves distinct, and misses further points near the edges by about 1 meV. The crystal's lattice planes lie up to 10.5 Å apart, so each k-point near a band edge was put on a line of 12 across the zone, at right angles to those planes. As a check, the sums were repeated with lines of half as many, and with a Fourier series that is smoother from one line to the next, each time with other random shifts. That changes the given tables of Seebeck coefficients and conductivities by 4% or less, with a coefficient's size taken as at least 86 μV/K and at most 500.", "The undoped values hang on the gap, and the coefficient above all on the assumption that electrons and holes have the same relaxation time. At 300, 600 and 900 K the two sets disagree even in its sign, so the bands alone don't settle it. At 300 K they hold only for a perfect crystal, since a real one's defects can outnumber so few carriers."]}, "run_times": {"this_property": ["r²SCAN single point, 2 runs (12 atoms): 16 s (48 k-points) and 27 s (120 k-points) on 4 vCPUs (AMD EPYC).", "r²SCAN single point with band energies (12 atoms, 81 k-points, bands at 100 k-points): 27 s on 16 vCPUs (AMD EPYC).", "r²SCAN single point with band energies (12 atoms, 81 k-points, bands at 8 k-points): 27 s on 4 vCPUs (AMD EPYC).", "r²SCAN+SOC single point with band energies, 3 runs (12 atoms, 81 k-points): from 98 s (bands at 28 k-points) to 3.4 min (bands at 68 k-points) on 16 vCPUs (Intel Xeon), summing to 7.0 min.", "r²SCAN+SOC single point with band energies (12 atoms, 81 k-points, bands at 183 k-points): 3.7 min on 16 vCPUs (Intel Xeon).", "BoltzTraP2, band interpolation and Boltzmann transport, 3 runs (12 atoms, 22 bands): from 12 s (251 irreducible k-points) to 16 s (317 irreducible k-points) on 4 vCPUs (AMD EPYC), summing to 43 s.", "BoltzTraP2, band interpolation and search for valleys (12 atoms, 22 bands, 140 irreducible k-points): 3 s on 4 vCPUs (Intel Xeon).", "Together these used 3.1 vCPU-hours."]}}